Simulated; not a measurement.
{"formula": "Tl4Ta2S11", "space_group": "P-1", "property": "the paramagnet's gap, local moments and mass enhancement, from its d electrons' repulsion", "method": {"name": "DFT+DMFT, starting from the crystal as relaxed in r²SCAN+rVV10", "program": "w2dynamics 1.1.5; Quantum ESPRESSO 7.5; TRIQS 4.0.2", "settings": {"double_counting": "fixed", "bands": "pbesol", "kelvin": 600, "anion_u": true}, "run_in": "PBEsol+DMFT at 600 K with a fixed double counting", "by_quantity": ["band gap: PBEsol+DMFT at 600 K with a fixed double counting, paramagnetic"], "in_general": "Dynamical mean-field theory solves open d shells' density–density repulsion by quantum Monte Carlo, without magnetic order, spin–orbit coupling or correlations between atoms. It starts from DFT, with a fixed U lowering anions' p levels. U is from linear response (±0.5 eV), and J 70% of the atom's. Gaps are mostly within 1 eV of measurement (Fe₂O₃'s is nearly doubled), γ within about threefold. Some Mott insulators stay metallic. This calculation starts from PBEsol's bands. In our tests its gaps on r²SCAN's and PBEsol's bands differed by up to about 0.8 eV, either way. On r²SCAN's its γ was lower in 9 of 10 metals, typically by 15%, and so further below measurement in 8. On r²SCAN's bands over a third of the high-spin oxides of Mn, Fe and Co didn't settle, and so got no values. On PBEsol's, the fluoride MnF₂'s gap is 2 to 4 eV too narrow. Quantum ESPRESSO gives the bands and U. TRIQS gives the orbitals and lattice sums, and w2dynamics the Monte Carlo, which TRIQS repeats. Our own scripts run the loop, fit the self-energy, and derive gaps, masses and γ.", "caveats": ["A broad band may give none, though it holds many states. The gap is found from a self-energy that is continued from imaginary frequencies, so gaps that differ by under about 0.4 eV may differ only by noise.", "Hund's coupling, the double counting and the use of a U on anions were chosen here to suit measured gaps, masses and heat capacities, perhaps including this crystal's."]}, "structure": {"cell": {"a": 7.716, "b": 8.872, "c": 13.251, "alpha": 73.02, "beta": 88.76, "gamma": 85.9}, "sites": [["Tl", "2i", 0.0035, 0.278, 0.3834], ["Tl", "2i", 0.2494, 0.5902, 0.9169], ["Tl", "2i", 0.2819, 0.0278, 0.9316], ["Tl", "2i", 0.4347, 0.2391, 0.522], ["Ta", "2i", 0.1644, 0.8887, 0.3105], ["Ta", "2i", 0.3824, 0.631, 0.198], ["S", "2i", 0.0295, 0.3208, 0.616], ["S", "2i", 0.0966, 0.9337, 0.7484], ["S", "2i", 0.1028, 0.5589, 0.1532], ["S", "2i", 0.1081, 0.8003, 0.1318], ["S", "2i", 0.1322, 0.1381, 0.1693], ["S", "2i", 0.2296, 0.9593, 0.4571], ["S", "2i", 0.2307, 0.5989, 0.3903], ["S", "2i", 0.3826, 0.5156, 0.685], ["S", "2i", 0.4583, 0.3467, 0.257], ["S", "2i", 0.4666, 0.8675, 0.2465], ["S", "2i", 0.4813, 0.2994, 0.9636]], "relaxed_in": "r²SCAN+rVV10", "starting_structure": "a measured one from the Crystallography Open Database"}, "values": {"paramagnet's_state_by_DMFT_(insulator_semimetal_bad_metal_damped_metal_or_Fermi_liquid)": "insulator", "paramagnet's_gap_by_DMFT_in_eV": 1.6, "magnetic_ions'_share_of_the_states_at_the_poorer_edge_of_the_gap_by_DMFT_taken_as_0_if_there_is_no_gap_or_a_wide_band_sets_it_in_%": 0, "mass_enhancement_by_DMFT": null, "electronic_heat_capacity_coefficient_γ_by_DMFT_per_formula_unit_in_mJ/(mol_K²)": null, "paramagnet's_largest_lasting_local_moment_along_one_axis_by_DMFT_in_μB": 0.0, "largest_instantaneous_local_moment_along_one_axis_by_DMFT_in_μB": 1.6}, "notes_on_the_results": {"notes": ["DFT+DMFT of the paramagnet at 600 K, by w2dynamics and TRIQS on Quantum ESPRESSO's PBEsol bands without spin. The p levels are lowered by a fixed U, from linear response in other compounds: 3 eV on S. The d shells have U from linear response and J at 70% of the free atom's: 2.6 and 0.45 eV for Ta1; 2.6 and 0.45 eV for Ta2. Spin–orbit coupling is left out, though in Ta it can decide the state. The double counting is fixed at the bands' own d counts, which holds the shells near those, in place of the density's feedback.", "The paramagnet is an insulator, with a gap of 1.6 eV, where the bands have a gap of 1.7 eV. In their nearest 0.5 eV, the main bodies of states are 2% Ta1 d and 2% Ta2 d on the filled side and 25% Ta1 d and 31% Ta2 d on the empty one.", "Ta1's d shell holds 3.59 electrons with its share of the bonds (3.63 in the bands), and that number fluctuates by ±1.20. Electrons in each orbital: 0.60; 0.62; 0.75; 0.79; 0.84.", "Ta1's moment is 1.60 μB at any instant, as a root mean square along one axis, and 0.04 μB of that lasts rather than being screened. Its d states peak at about −3.0 and +1.4 eV from the middle of the gap.", "Ta2's d shell holds 3.56 electrons with its share of the bonds (3.60 in the bands), and that number fluctuates by ±1.20. Electrons in each orbital: 0.59; 0.61; 0.73; 0.79; 0.84.", "Ta2's moment is 1.60 μB at any instant, as a root mean square along one axis, and 0.00 μB of that lasts rather than being screened. Its d states peak at about −3.0 and +1.4 eV from the middle of the gap. Peaks that lie over 1 eV away are rough, and may merge. A broad band may give none, though it holds many states. The gap is found from a self-energy that is continued from imaginary frequencies, so gaps that differ by under about 0.4 eV may differ only by noise."]}, "run_times": {"this_calculation": ["Quantum ESPRESSO, DFPT@PBEsol linear-response Hubbard U with its ground state (34 atoms, 2 perturbed atoms, coarse k- and q-meshes): 14 min on 16 vCPUs (Intel Xeon)."]}}